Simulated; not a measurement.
{"formula": "Mn2Fe5SiB2", "space_group": "P4/mbm", "property": "orbital make-up of the electronic states", "method": {"name": "r²SCAN, with Löwdin's projections of the states", "program": "our DFT code", "known_error": "In our tests on 61 crystals, our DFT code and VASP agreed within 0.05 eV on a centre and 1 point on a share nine times in ten, but another choice of orbitals often changes a share by 10 to 60% of itself, and typically moves a centre by 0.1 eV, or by 0.3 for an early metal's d and 0.7 for a metal's p."}, "notes": ["Our DFT code projects the states on free atoms' orbitals, made orthogonal by Löwdin's method, and our own script averages over energy, so counts and shares are approximate.", "A shell's centre is the mean energy of the middle 80% of its filled states, over all its element's atoms, and its marks are the means around their 10% and 90% points. Its count includes its share of the bonds, so a formally empty shell has one too.", "Energies are from the Fermi level, and states are counted down to −12 eV, or −17 for Si 3p and B 2p. A shell may have gaps between its marks, so its centre is a mean and needn't be a level. Weight in a distant band can pull a mark far out, and the centre too.", "Densities of states are of both spins, and are converged to about 5%, except beside narrow peaks and in dips. Those at the Fermi level are averaged over about 0.1 eV, so beside a steep edge they take in its tail.", "The rest of the states lies in shells that aren't named, such as most elements' outer s, or in no orbital, as between the atoms. Most metals' empty p shells aren't projected on, so their neighbours' counts and shares take in part of that weight.", "The remaining notes are on the crystal's structure and ground state.", "r²SCAN puts the magnetic metals Cr, Fe and Co too low in energy beside many of their compounds, so one that has been made can seem unstable, most of all where that element is among its competing phases.", "r²SCAN can give a metal moments that are too large, or that the real one lacks, and can choose the wrong order."], "structure": {"cell": {"a": 8.446, "c": 2.836}, "sites": [["Mn", "4g", 0.1718, 0.6718, 0], ["Fe", "2c", 0, 0.5, 0.5], ["Fe", "8j", 0.0698, 0.2103, 0.5], ["Si", "2a", 0, 0, 0], ["B", "4g", 0.3767, 0.8767, 0]], "relaxed_in": "r²SCAN", "starting_structure": "a calculated one from the Alexandria database"}, "values": {"filled_shells": {"Mn 3d": {"electrons_per_atom": 5.6, "centre_eV": -3.22, "lower_mark_eV": -5.1, "upper_mark_eV": -1.4}, "Fe 3d": {"electrons_per_atom": 6.9, "centre_eV": -2.58, "lower_mark_eV": -5.1, "upper_mark_eV": -0.8}, "Si 3p": {"electrons_per_atom": 3.0, "centre_eV": -4.94, "lower_mark_eV": -8.2, "upper_mark_eV": -2.2}, "B 2p": {"electrons_per_atom": 2.8, "centre_eV": -4.71, "lower_mark_eV": -7.2, "upper_mark_eV": -2.2}}, "states_at_the_fermi_level_per_eV_per_atom": 0.33, "mean_states_per_eV_per_atom_in_ranges_from_the_fermi_level": {"−1.5 to 0 eV": 0.7, "−0.3 to 0 eV": 0.39, "0 to 0.3 eV": 0.45, "0 to 1.5 eV": 0.83}, "shares_at_the_fermi_level_percent": {"Fe 3d": 79, "Mn 3d": 9, "B 2p": 3, "Si 3p": 2, "the rest": 7}, "states_at_the_fermi_level_per_eV_per_atom_of_its_element": {"Mn 3d": 0.15, "Fe 3d": 0.53, "Si 3p": 0.06, "B 2p": 0.043}}, "ground_state": {"method": "r²SCAN", "program": "our DFT code", "energy_above_hull_meV_per_atom": 123, "magnetic_order": "ferrimagnetic"}, "notes_on_the_results": {"notes": ["Within 1.5 eV of the Fermi level the density of states, per eV and atom and averaged over about 0.1 eV, is highest (1.20) at +0.80 eV. Within 1.5 eV of the Fermi level it is lowest (0.33) at the Fermi level."]}, "run_times": {"this_property": ["Our DFT code, r²SCAN single point with density of states (20 atoms, 300 k-points, 1,472-point k-mesh for the density of states, spin-polarised): 2.7 min on 16 vCPUs (Intel Xeon)."]}}